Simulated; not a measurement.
{"formula": "WMo14Cr", "space_group": "P4/mmm", "property": "magnetic moments under pressure", "method": {"name": "r²SCAN, from cells of slightly less and more volume with the shape and atoms relaxed, at 0 K", "program": "dft", "known_error": "In our tests of r²SCAN on three strongly magnetic metals, the net moment's fall with pressure was within 12% of the measured one in two of them, but three times too small in YFe₂, and in 29 crystals whose d ln m/d ln V was 1 or more, another meta-GGA found no magnetic order in half, and typically differed by a factor of two in the rest."}, "notes": ["The values leave out spin–orbit coupling.", "The remaining notes are on the crystal's structure and ground state.", "r²SCAN puts the magnetic metals Cr, Fe and Co too low in energy beside many of their compounds, so one that has been made can seem unstable, most of all where that element is among its competing phases.", "r²SCAN can give a metal moments that are too large, or that the real one lacks, and can choose the wrong order."], "values": {"log_moment_slope_with_log_volume": 12.6, "hydrostatic_bulk_modulus_GPa": 260}, "structure": {"cell": {"a": 6.275, "c": 6.276}, "sites": [["W", "1a", 0, 0, 0], ["Mo", "1b", 0, 0, 0.5], ["Mo", "1d", 0.5, 0.5, 0.5], ["Mo", "2e", 0, 0.5, 0.5], ["Mo", "2f", 0, 0.5, 0], ["Mo", "8r", 0.2516, 0.2516, 0.2488], ["Cr", "1c", 0.5, 0.5, 0]], "relaxed_in": "r²SCAN", "starting_structure": "a calculated one from the Alexandria database"}, "ground_state": {"method": "r²SCAN", "program": "dft", "energy_above_hull_meV_per_atom": 39, "magnetic_order": "ferromagnetic"}, "notes_on_the_results": {"notes": ["With 2% less and more volume (steps of 0.02 in ln V), and the shape and atoms relaxed, in the same magnetic order, the pressure changes by +5.46 and −4.93 GPa, which is a bulk modulus of 260 GPa. Each 1% of volume changes a by 0.33% and c by 0.33%.", "The integral of the spin density's size, which is 0.25 μB per atom, changes by −24.87% when squeezed and by +25.66% when stretched, so d ln m/d ln V is 12.63. The net moment changes by −0.081 and +0.084 μB per formula unit."]}, "run_times": {"this_property": ["r²SCAN relaxation in a fixed cell, 6 runs (16 atoms, 360 k-points, spin-polarised): from 17 s to 62 s (both of those: 2 steps) on 16 vCPUs, summing to 2.9 min."]}}